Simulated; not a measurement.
{"material": "Y on GaP(110)", "family": "semiconductors under one contact", "design": {"semiconductor": "GaP", "face": "(110)", "contact": "Y"}, "name": "Y on GaP(110)", "semiconductor": "GaP", "semiconductor_face": "(110)", "contact": "Y", "contact_structure": "hcp", "contact_space_group": "P6_3/mmc", "spin": "none, so any magnetic order is left out", "terminating_element": null, "segregated_element": null, "method": "Periodic cells of alternating semiconductor and contact, each with two interfaces and its own orientation of the contact, which takes the strain. The learned potential PET-MAD chose each cell's endings and arrangement. Our DFT code then relaxed all but the semiconductor's middle in r²SCAN (PAW, 480 eV). A barrier joins r²SCAN's Fermi level to the bulk's HSE06 band edges through the electrostatic potential in that middle, with spin–orbit coupling in the valence edge. It and the interface energy are means of the cell's two interfaces. The interface energy is against the bulk semiconductor and the strained contact, whose strain energy is the learned potential's, at the chemical potentials given, which are in the middle of any range that is left free, and against the pure element for any added atoms. That with no reservoir has each cell at the potentials that favour it least, of those that the two crystals allow. A relaxation has settled once its forces are under 0.12 eV/Å and the next step promises under 0.03 eV, or once they are under 0.35 eV/Å and two steps have gained under 0.03 eV.", "check_against_measurements": {"summary": "The calculated electron barriers were compared with 84 published values, for cleanly laid metals and a few silicides on 16 semiconductors, and their difference between two semiconductors under one contact was 0.42 eV off (root mean square), or 0.38 eV without two partly finished cases. Diamond, SiC, GaN and ZnO were then set aside, as their barriers had been 0.6 to 1.2 eV off in separate checks of changing the contact, and on the other eleven it was 0.30 eV off, against 0.58 eV for predicting none, with barriers that were 0.16 eV too low on average, and nearly 0.4 eV on ZnS, ZnTe and CdTe. The difference between two contacts on one III–V crystal was worse than predicting none, and so was that between two nitrides or other such compounds on Si or Ge. On Ge, counting a later comparison, six of the seven contacts that were calculated under 0.35 eV measure 0.49 to 0.60. The ordered alloys, InAs, GaSb, AlSb, AlP, BP, BAs, BeTe, CdSe, the polar faces of CdS, compound contacts on any of these but Si and Ge, hole barriers, interface energies and the effect of changing the face are unchecked.", "properties": {"electron barrier": {"bar": "missed, with an error in a change of 0.42 eV, against a bar of 0.40 and 1.50 for predicting no change, once two partly finished cases are counted", "least_change_taken_as_resolved": "0.45 eV"}}, "failed": {"a barrier's change between two contacts on one III–V crystal": "an error in a change of 0.22 eV, against a bar of 0.40 and 0.17 for predicting no change", "a barrier's change between two nitrides or other such compounds on Si or Ge": "an error in a change of 0.36 eV, against a bar of 0.40 and 0.26 for predicting no change"}}, "notes": ["every interface is clean and at 0 K; the search lets the outer 3 to 4 Å of each crystal mix, which for a reactive metal can take up most or all of the contact, as that may be only 11 Å thick", "the search is short and can miss the lowest arrangement, and the barriers have no image lowering or band bending", "the k-mesh is shifted to leave out the zone's centre, so states at a band's very edge aren't sampled; a negative barrier means that the Fermi level lies in the band, and its size is rough", "VASP supplied the band edges' small steps from the k-mesh to the true extrema, and the spin–orbit shift"], "caution": "Some of these results are doubtful; see the notes after them.", "electron_barrier_eV": 1.1, "hole_barrier_eV": 1.13, "hse06_band_gap_eV": 2.23, "interface_energy_J_per_m2": -3.47, "interface_energy_with_no_reservoir_J_per_m2": -3.12, "values_are": "means over the cells", "cells_without_a_result": 0, "barrier_standard_error_eV": 0.14, "barrier_standard_error_is": "from the 0.14 eV by which such a contact's cells usually scatter", "chemical_potentials_against_the_elements_eV": {"Ga": -0.53, "P": -0.53, "Y": 0.0}, "cells": [{"contact_face": "(0001)", "contact_strains_percent": [6.8, -4.3], "area_angstrom2": 84.0, "formula": "Ga47P54Y36", "electron_barrier_eV": 1.1, "hole_barrier_eV": 1.13, "interface_energy_J_per_m2": -3.47, "rough_electron_barriers_at_the_semiconductors_upper_and_lower_faces_from_the_field_in_its_middle_eV": [1.01, 1.19], "k_mesh": [4, 2, 1], "largest_force_eV_per_angstrom": 0.097, "relaxation_settled": true, "thickest_mixed_layer_angstrom": 5.7, "contact_atoms": 36, "contact_atoms_over_3.6_angstrom_from_the_semiconductors": 4, "structure_from_the_learned_potential": {"lattice_angstrom": [[3.854, 5.45, 0.0], [-11.561, 5.45, 0.0], [-5.026, 0.389, 36.726]], "species": ["Y", "Y", "Y", "Y", "Y", "Y", "Y", "P", "Ga", "P", "P", "P", "Ga", "Y", "Y", "Y", "Y", "Y", "Y", "P", "P", "P", "P", "Ga", "Ga", "Ga", "Ga", "Y", "Y", "Ga", "Ga", "Ga", "Ga", "P", "P", "P", "P", "Ga", "P", "Ga", "P", "Ga", "P", "Ga", "P", "Ga", "P", "Ga", "P", "Ga", "P", "Ga", "P", "Ga", "P", "Ga", "P", "Ga", "P", "Ga", "P", "Ga", "P", "Ga", "P", "Ga", "P", "Ga", "P", "Ga", "P", "Ga", "P", "Ga", "P", "Ga", "P", "Ga", "P", "Ga", "P", "Ga", "P", "Ga", "P", "Ga", "P", "Ga", "P", "Ga", "P", "Ga", "P", "P", "P", "P", "P", "Ga", "Ga", "Ga", "Ga", "P", "Ga", "P", "Ga", "Ga", "Ga", "P", "P", "Y", "Y", "Y", "Y", "Y", "Y", "Y", "P", "P", "P", "P", "P", "Ga", "Y", "Y", "Y", "Y", "Y", "Y", "Y", "P", "Y", "Y", "Y", "Y", "Y", "Y", "Y"], "cartesian_positions_angstrom": [[-6.133, 8.185, -15.296], [-3.517, 9.263, -16.784], [-4.62, 5.145, -15.559], [-9.685, 6.351, -15.377], [2.057, 4.667, -15.487], [-1.575, 3.021, -15.407], [-1.335, 6.782, -15.449], [-7.282, 10.072, -13.782], [-7.101, 5.901, -14.004], [0.958, 6.599, -13.9], [0.734, 2.866, -13.851], [-2.627, 5.0, -13.732], [-6.904, 3.372, -13.992], [-8.41, 8.111, -12.236], [-0.672, 1.086, -12.157], [-4.285, 6.685, -12.223], [-3.923, 3.064, -12.241], [-0.36, 4.788, -12.159], [-9.096, 4.603, -11.856], [-6.57, 3.49, -11.562], [1.885, 4.535, -10.652], [-6.143, 7.859, -10.364], [-1.771, 2.985, -10.359], [-1.824, 7.066, -10.233], [-9.588, 6.746, -9.876], [-3.194, 4.99, -10.049], [-7.476, 10.209, -9.741], [-6.106, 5.255, -9.496], [0.684, 6.401, -9.03], [-9.634, 7.957, -7.733], [-1.963, 8.027, -7.836], [-5.822, 8.228, -7.816], [-1.77, 3.224, -7.787], [-3.914, 4.216, -7.76], [-7.734, 4.063, -7.726], [-7.782, 9.455, -7.569], [0.24, 4.168, -7.558], [-7.709, 5.398, -5.779], [-5.79, 6.796, -5.866], [-3.845, 5.483, -5.756], [-1.898, 6.823, -5.798], [-0.01, 0.037, -5.751], [-9.618, 6.76, -5.73], [0.057, 5.496, -5.68], [-1.91, 1.471, -5.928], [-5.781, 8.175, -3.854], [-7.708, 4.088, -3.854], [-5.781, 2.725, -3.854], [-3.854, 4.088, -3.854], [1.927, 2.725, -3.854], [-7.708, 9.538, -3.854], [-1.927, 2.725, -3.854], [0.0, 4.088, -3.854], [-7.708, 5.45, -1.927], [-5.781, 6.812, -1.927], [-3.854, 5.45, -1.927], [-1.927, 6.812, -1.927], [0.0, 0.0, -1.927], [-9.634, 6.812, -1.927], [0.0, 5.45, -1.927], [-1.927, 1.362, -1.927], [-5.781, 8.175, 0.0], [-7.708, 4.088, 0.0], [-1.927, 8.175, 0.0], [-3.854, 4.088, 0.0], [1.927, 2.725, 0.0], [-7.708, 9.538, 0.0], [-1.927, 2.725, 0.0], [0.0, 4.088, 0.0], [-7.708, 5.45, 1.927], [-5.781, 6.812, 1.927], [-3.854, 5.45, 1.927], [-1.927, 6.812, 1.927], [0.0, 0.0, 1.927], [-9.634, 6.812, 1.927], [0.0, 5.45, 1.927], [-1.927, 1.362, 1.927], [-5.781, 8.175, 3.854], [-7.708, 4.088, 3.854], [-5.781, 2.725, 3.854], [-3.854, 4.088, 3.854], [1.927, 2.725, 3.854], [-7.708, 9.538, 3.854], [-1.927, 2.725, 3.854], [0.0, 4.088, 3.854], [-7.695, 5.485, 5.749], [-5.764, 6.848, 5.819], [-3.857, 5.472, 5.759], [-1.918, 6.798, 5.76], [-0.025, -0.021, 5.79], [-9.654, 6.78, 5.766], [0.004, 5.429, 5.788], [-1.945, 1.354, 5.774], [-7.769, 9.511, 7.716], [0.03, 4.014, 7.719], [-7.675, 4.192, 7.706], [-3.875, 4.114, 7.73], [-1.956, 8.215, 7.618], [-5.773, 8.29, 7.711], [-1.928, 2.715, 7.682], [-9.626, 8.038, 7.736], [-1.943, 6.786, 9.485], [-3.925, 5.555, 9.657], [-1.95, 1.242, 9.574], [-0.032, 5.247, 9.739], [-7.547, 5.378, 9.764], [-7.795, 10.489, 9.876], [-9.715, 6.653, 9.71], [-5.763, 7.247, 9.839], [-3.935, 2.829, 10.769], [-0.116, 2.627, 11.191], [-8.127, 7.851, 11.707], [-1.996, 5.593, 11.997], [-4.724, 9.264, 12.08], [-5.531, 5.608, 12.062], [1.876, 5.468, 12.315], [-5.687, 3.042, 13.02], [-2.363, 2.813, 12.983], [-7.15, 9.694, 13.513], [1.325, 3.02, 13.462], [-7.665, 5.943, 13.591], [-3.628, 7.151, 13.86], [-0.49, 6.824, 14.868], [-9.906, 6.159, 14.953], [-3.71, 4.612, 14.95], [-0.79, 3.173, 15.138], [-6.125, 7.56, 15.169], [2.67, 4.048, 15.754], [-6.986, 4.069, 15.458], [1.792, 6.504, 16.429], [-5.639, 5.194, 18.336], [-2.732, 6.915, 17.73], [-8.342, 6.92, 18.08], [-5.499, 9.085, 18.281], [0.113, 4.983, 18.153], [-0.057, 1.479, 18.28], [-3.142, 3.047, 18.024]]}, "structure_relaxed_in_r2scan": {"lattice_angstrom": [[3.854, 5.45, 0.0], [-11.561, 5.45, 0.0], [-4.922, 0.424, 36.749]], "species": ["Y", "Y", "Y", "Y", "Y", "Y", "Y", "P", "Ga", "P", "P", "P", "Ga", "Y", "Y", "Y", "Y", "Y", "Y", "P", "P", "P", "P", "Ga", "Ga", "Ga", "Ga", "Y", "Y", "Ga", "Ga", "Ga", "Ga", "P", "P", "P", "P", "Ga", "P", "Ga", "P", "Ga", "P", "Ga", "P", "Ga", "P", "Ga", "P", "Ga", "P", "Ga", "P", "Ga", "P", "Ga", "P", "Ga", "P", "Ga", "P", "Ga", "P", "Ga", "P", "Ga", "P", "Ga", "P", "Ga", "P", "Ga", "P", "Ga", "P", "Ga", "P", "Ga", "P", "Ga", "P", "Ga", "P", "Ga", "P", "Ga", "P", "Ga", "P", "Ga", "P", "Ga", "P", "P", "P", "P", "P", "Ga", "Ga", "Ga", "Ga", "P", "Ga", "P", "Ga", "Ga", "Ga", "P", "P", "Y", "Y", "Y", "Y", "Y", "Y", "Y", "P", "P", "P", "P", "P", "Ga", "Y", "Y", "Y", "Y", "Y", "Y", "Y", "P", "Y", "Y", "Y", "Y", "Y", "Y", "Y"], "cartesian_positions_angstrom": [[-6.196, 8.181, -15.302], [-3.537, 9.181, -16.722], [-4.618, 5.154, -15.564], [-9.613, 6.36, -15.369], [2.023, 4.679, -15.512], [-1.552, 2.987, -15.444], [-1.322, 6.752, -15.44], [-7.284, 10.076, -13.791], [-7.024, 5.907, -13.93], [0.955, 6.616, -13.878], [0.746, 2.844, -13.851], [-2.628, 4.973, -13.732], [-6.85, 3.39, -13.954], [-8.438, 8.138, -12.236], [-0.688, 1.098, -12.182], [-4.316, 6.684, -12.235], [-3.954, 3.069, -12.245], [-0.344, 4.772, -12.186], [-9.098, 4.598, -11.891], [-6.607, 3.455, -11.532], [1.889, 4.547, -10.646], [-6.123, 7.851, -10.344], [-1.745, 2.967, -10.366], [-1.846, 7.06, -10.227], [-9.604, 6.718, -9.89], [-3.173, 4.948, -10.052], [-7.497, 10.225, -9.731], [-6.097, 5.254, -9.507], [0.665, 6.408, -9.094], [-9.658, 7.964, -7.746], [-1.985, 8.037, -7.824], [-5.814, 8.217, -7.817], [-1.783, 3.186, -7.776], [-3.924, 4.225, -7.763], [-7.742, 4.086, -7.724], [-7.776, 9.426, -7.567], [0.224, 4.18, -7.576], [-7.701, 5.406, -5.782], [-5.783, 6.807, -5.842], [-3.847, 5.483, -5.766], [-1.896, 6.822, -5.791], [-0.012, 0.025, -5.768], [-9.622, 6.76, -5.729], [0.062, 5.496, -5.702], [-1.899, 1.468, -5.901], [-5.781, 8.175, -3.854], [-7.708, 4.088, -3.854], [-5.781, 2.725, -3.854], [-3.854, 4.088, -3.854], [1.927, 2.725, -3.854], [-7.708, 9.538, -3.854], [-1.927, 2.725, -3.854], [0.0, 4.088, -3.854], [-7.708, 5.45, -1.927], [-5.781, 6.812, -1.927], [-3.854, 5.45, -1.927], [-1.927, 6.812, -1.927], [0.0, 0.0, -1.927], [-9.634, 6.812, -1.927], [0.0, 5.45, -1.927], [-1.927, 1.362, -1.927], [-5.781, 8.175, 0.0], [-7.708, 4.088, 0.0], [-1.927, 8.175, 0.0], [-3.854, 4.088, 0.0], [1.927, 2.725, 0.0], [-7.708, 9.538, 0.0], [-1.927, 2.725, 0.0], [0.0, 4.088, 0.0], [-7.708, 5.45, 1.927], [-5.781, 6.812, 1.927], [-3.854, 5.45, 1.927], [-1.927, 6.812, 1.927], [0.0, 0.0, 1.927], [-9.634, 6.812, 1.927], [0.0, 5.45, 1.927], [-1.927, 1.362, 1.927], [-5.781, 8.175, 3.854], [-7.708, 4.088, 3.854], [-5.781, 2.725, 3.854], [-3.854, 4.088, 3.854], [1.927, 2.725, 3.854], [-7.708, 9.538, 3.854], [-1.927, 2.725, 3.854], [0.0, 4.088, 3.854], [-7.689, 5.479, 5.753], [-5.762, 6.85, 5.817], [-3.858, 5.467, 5.765], [-1.913, 6.794, 5.759], [-0.023, -0.024, 5.795], [-9.65, 6.778, 5.761], [0.006, 5.418, 5.802], [-1.944, 1.354, 5.777], [-7.769, 9.486, 7.694], [0.029, 4.011, 7.72], [-7.666, 4.185, 7.69], [-3.876, 4.122, 7.723], [-1.949, 8.212, 7.622], [-5.762, 8.281, 7.727], [-1.934, 2.723, 7.698], [-9.638, 8.019, 7.756], [-1.943, 6.787, 9.497], [-3.935, 5.564, 9.648], [-1.944, 1.247, 9.576], [-0.038, 5.245, 9.744], [-7.528, 5.344, 9.78], [-7.798, 10.484, 9.835], [-9.698, 6.631, 9.709], [-5.754, 7.259, 9.873], [-3.922, 2.818, 10.77], [-0.085, 2.653, 11.173], [-8.126, 7.883, 11.738], [-2.003, 5.608, 12.02], [-4.735, 9.272, 12.097], [-5.519, 5.602, 12.101], [1.939, 5.503, 12.302], [-5.681, 3.015, 13.024], [-2.328, 2.82, 12.96], [-7.143, 9.758, 13.5], [1.304, 3.065, 13.447], [-7.653, 5.968, 13.563], [-3.646, 7.156, 13.872], [-0.421, 6.802, 14.822], [-9.849, 6.184, 14.956], [-3.696, 4.605, 14.948], [-0.82, 3.088, 15.141], [-6.121, 7.598, 15.215], [2.658, 4.1, 15.707], [-6.952, 4.112, 15.434], [1.708, 6.48, 16.514], [-5.68, 5.29, 18.377], [-2.808, 6.921, 17.676], [-8.438, 6.962, 18.06], [-5.458, 9.079, 18.304], [0.038, 4.964, 18.226], [-0.156, 1.464, 18.36], [-3.246, 3.027, 18.037]]}}], "notes_on_the_results": {"notes": ["in cell 1 the two interfaces together are rich in the semiconductor's anions, as the search could choose among a face's endings and add atoms; a real contact with fewer to draw on could have another barrier", "in its cell the two crystals have mixed, so the interface isn't abrupt: the barrier there is that of the mixed layer found, and not of the contact's own crystal and face, and the interface energy includes the heat of that reaction, as far as this thin cell and short search let it go", "the search could add or remove atoms at the chemical potentials given, as if from a reservoir, and the interface energy includes what that gained; had the two crystals been their only source, with pure elements left over, the same cells would give −3.12 J/m², or less if those elements reacted in turn"]}, "run_times": ["structure search with the learned potential PET-MAD, 5 runs (70 to 191 atoms): 266 to 943 s each on 16 vCPUs (AMD EPYC, Intel Xeon).", "r²SCAN relaxation in our DFT code (137 atoms): 135 s on 16 vCPUs (AMD EPYC).", "r²SCAN single point in our DFT code (137 atoms): 324 s on 16 vCPUs (AMD EPYC)."]}